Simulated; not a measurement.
{"material": "amorphous SiO₂/largely crystalline HfO₂ with an oxide layer of 50% Ca and 50% La, at 3.6×10¹⁴ cations/cm²", "family": "thinner and thicker dipole layers between amorphous silica and largely crystalline hafnia", "design": {"dopant": "Ca", "codopant": "La", "share": 50, "cations": 4}, "added_cations_1e14_per_cm2": {"Ca": 1.81, "La": 1.81}, "method": "Learned potentials made this structure. NEP89 quenched the two films, and PET-MAD relaxed them, and then, with every mass set to 25 u, melted the middle of the stack at 5000 K, held it at 3200 K for 4.5 ps, cooled it to 1400 K in 9 ps and then to 100 K, and relaxed it. r²SCAN at 500 eV (PAW, Γ point, dipole correction) then relaxed it for up to 12 steps, towards 0.12 eV/Å. Atoms tagged 0 stayed where the potentials put them, and those tagged 2 moved as one body. The undoped stacks' and crystalline oxides' values were calculated beforehand in the DFT code, with the same PAW files. A threshold shift is the vacuum step of a blank, which is the same stack with a layer of HfO₂, less this stack's. The blank's layer has as many cations as this one. What HSE06 adds to the blank is taken from a blank with eight. No cell was tested for whether bonds still join the silica to the hafnia.", "check_against_measurements": "At this dose the method failed its check. With La, Al and Y, mean shifts from the blank were 0.165 V off, where predicting no shift gives 0.166, though the three came out in the measured order. From the stack with no layer, which wasn't the check's zero, they were 0.05 V off. The measured values were interpolated or scaled from other doses, and the other elements and quantities are unchecked at this one. No measured shift was compared for Ca. Measured with La alone, in other stacks: −55 mV for each 10¹⁴/cm² (Suarez-Segovia et al., IEEE Electron Device Letters), and −0.35 V from a cap of unknown dose (Sato et al., VLSI Symposium 2008).", "limits": "There is no silicon channel, gate metal or fixed charge, and the layer was put at the interface by hand. The potentials have no explicit long-range electrostatics. PET-MAD's energies favour large dipoles more than r²SCAN's do, so it probably exaggerates differences between layers. The slab's free faces can set its gap. The melt's height is fixed by an assumed volume for each oxide, which the added thickness mostly repeats.", "note": "This is one small glass. Its step scatters from glass to glass by 0.6 to 1.2 V, depending on the layer, so only the mean of many is a prediction. A state's shares are as the DFT code divides it among the atoms, and another division would give other shares.", "zero_of_the_shifts": "The blank only adds HfO₂ to HfO₂, which should shift nothing, yet its vacuum step lies 0.21 ± 0.05 V from that of the stack with no layer, for an unknown cause. So the zero of these shifts is unsure by about that much, and those from the blank were mostly more negative than the measured ones.", "threshold_shift_of_all_cells_V": {"mean": -0.35, "standard_error": 0.078, "cells": 127, "mean_from_the_stack_with_no_layer": -0.136}, "r2SCAN": {"vacuum_step_hafnia_less_silica_eV": -0.598, "slab_gap_eV": 4.131, "highest_filled_state_shares": {"O": 0.96, "Si": 0.0, "Hf": 0.04, "Ca": 0.0, "La": 0.0}, "lowest_empty_state_shares": {"O": 0.46, "Si": 0.0, "Hf": 0.54, "Ca": 0.0, "La": 0.0}, "threshold_shift_V": -0.934, "largest_force_left_eV_per_angstrom": 0.077, "dopants": {"Ca": {"effective_coordination_number": 5.22, "oxygen_bond_angstrom": 2.35, "share_of_its_oxygens_on_Si": 0.8, "share_of_its_oxygens_on_Hf": 0.5}, "La": {"effective_coordination_number": 5.04, "oxygen_bond_angstrom": 2.402, "share_of_its_oxygens_on_Si": 0.58, "share_of_its_oxygens_on_Hf": 0.75}}, "Si_O_Si_bridges": 40, "oxygens_on_one_Si": 16, "O_O_bonds": 0}, "structure_from_the_learned_potentials": {"cell_angstrom": [10.5, 10.5, 28.0], "elements": "O O O O O O Si O Si Si Si O O O O O Si Si Si O O O O O O Si Si Si O O O Si O O O O Si O O O O Si O O O O Si Si O O Si Si O O Si O O O O O Si Si Si Si O O O Si O O O Si O O Hf O O Hf Hf Hf O O O Hf O O O O Hf O O O Hf O O Hf O O O O Hf O Hf O O Hf O O O O O O Hf Hf Hf O Hf Hf O O O Hf Hf O Hf O O O Hf O Hf O O O O O O O O Hf Hf O O Hf Ca La La O O Ca O O O", "tags": "010001100100101110101101100111011110100001101111011100001100000110101010222211121121122122122121222111221222211122111111122211121211212121222211111111111", "positions_angstrom": [[2.609, 7.785, 8.347], [3.759, 2.35, 12.041], [5.663, 5.964, 8.564], [4.306, 8.141, 6.398], [8.296, 1.01, 6.235], [8.721, 8.511, 11.69], [8.897, 0.023, 15.268], [8.242, 5.737, 7.558], [5.286, 4.387, 8.497], [1.88, 4.606, 13.961], [10.488, 8.053, 6.512], [6.395, 3.799, 7.488], [4.675, 0.957, 17.023], [2.153, 3.563, 5.778], [5.18, 3.679, 9.967], [1.198, 9.713, 9.641], [2.708, 1.719, 13.139], [8.825, 5.439, 6.072], [1.281, 8.146, 9.191], [3.838, 4.085, 7.835], [5.21, 1.038, 10.455], [4.225, 7.538, 17.668], [0.274, 1.742, 6.068], [1.809, 3.02, 13.542], [5.715, 8.925, 13.592], [6.728, 1.001, 6.565], [0.624, 3.317, 6.313], [4.473, 8.352, 14.484], [7.768, 6.853, 9.847], [9.61, 0.319, 10.788], [6.477, 1.127, 8.193], [5.896, 0.141, 9.315], [1.797, 0.484, 12.776], [7.155, 9.827, 9.977], [6.276, 2.869, 12.192], [6.797, 8.0, 7.582], [0.316, 3.397, 9.456], [1.538, 8.068, 5.994], [9.853, 0.628, 8.263], [2.889, 5.972, 6.323], [6.051, 10.086, 6.141], [0.794, 5.81, 11.224], [1.046, 1.918, 9.778], [4.785, 4.361, 5.418], [4.361, 9.454, 15.781], [1.139, 4.616, 10.219], [3.583, 0.428, 15.881], [0.234, 0.534, 9.61], [9.567, 6.902, 5.774], [9.356, 3.318, 10.061], [8.235, 10.022, 11.172], [8.346, 6.91, 11.332], [9.976, 4.324, 5.743], [4.895, 9.647, 8.463], [7.15, 6.618, 8.376], [6.222, 2.207, 5.581], [1.552, 5.585, 12.646], [1.246, 7.288, 10.601], [7.487, 4.775, 5.309], [0.604, 3.731, 7.867], [3.409, 4.463, 6.301], [5.507, 8.925, 7.144], [6.265, 3.812, 5.867], [5.106, 2.531, 11.131], [0.185, 4.76, 19.004], [0.049, 7.833, 8.164], [3.281, 4.956, 14.661], [2.859, 7.511, 6.763], [9.702, 6.046, 11.508], [9.984, 9.557, 6.163], [7.65, 0.32, 12.4], [9.77, 0.587, 6.656], [8.885, 3.709, 20.677], [1.892, 8.96, 20.684], [7.136, 10.374, 21.162], [3.636, 1.314, 22.691], [8.429, 3.957, 13.818], [2.736, 7.691, 19.056], [2.086, 4.024, 18.527], [5.387, 2.461, 22.265], [3.372, 5.571, 19.102], [7.481, 5.242, 18.925], [3.641, 9.005, 22.642], [0.668, 0.905, 17.573], [0.647, 7.488, 15.066], [1.889, 6.238, 20.874], [7.138, 6.565, 22.686], [3.835, 3.741, 17.306], [7.137, 5.124, 21.161], [1.888, 3.71, 20.68], [7.322, 6.66, 12.543], [5.39, 3.707, 20.678], [3.637, 10.373, 21.165], [7.645, 6.931, 15.203], [8.887, 8.958, 20.68], [8.836, 3.779, 18.553], [0.139, 6.564, 22.688], [5.386, 0.986, 20.876], [7.138, 1.315, 22.687], [10.037, 2.563, 17.231], [9.552, 3.454, 15.33], [9.421, 9.38, 14.215], [8.886, 2.462, 22.262], [3.639, 3.756, 22.636], [9.386, 1.487, 14.788], [1.89, 7.709, 22.266], [1.888, 0.988, 20.876], [0.137, 1.316, 22.689], [3.639, 6.563, 22.687], [2.03, 0.282, 16.225], [6.827, 8.154, 17.763], [5.921, 5.032, 16.561], [0.138, 10.375, 21.165], [3.638, 5.124, 21.16], [8.709, 9.189, 18.479], [1.262, 7.791, 17.92], [5.638, 2.873, 17.018], [3.918, 5.72, 16.554], [9.42, 10.239, 16.792], [10.448, 10.265, 19.054], [7.318, 2.635, 17.989], [5.388, 7.71, 22.262], [1.888, 2.461, 22.264], [0.137, 9.006, 22.64], [7.423, 6.355, 17.197], [3.605, 9.646, 19.017], [7.322, 10.138, 15.218], [8.888, 0.985, 20.874], [0.29, 6.533, 16.64], [5.386, 8.958, 20.677], [7.615, 8.376, 13.921], [7.035, 10.254, 18.963], [5.388, 6.236, 20.872], [0.561, 4.673, 14.937], [7.135, 9.007, 22.637], [1.926, 2.075, 18.422], [7.138, 3.758, 22.638], [4.852, 6.922, 15.095], [0.135, 3.757, 22.635], [0.137, 5.125, 21.162], [8.888, 7.71, 22.265], [8.888, 6.237, 20.874], [9.195, 7.382, 17.703], [5.278, 9.447, 17.988], [8.581, 2.538, 11.969], [6.325, 4.83, 14.014], [1.055, 8.803, 13.2], [3.717, 1.235, 14.444], [1.923, 5.396, 16.982], [6.03, 0.947, 13.805], [3.138, 8.439, 13.657], [8.984, 4.916, 16.698], [6.137, 2.766, 15.159]]}, "structure_after_r2SCAN": {"cell_angstrom": [10.5, 10.5, 28.0], "elements": "O O O O O O Si O Si Si Si O O O O O Si Si Si O O O O O O Si Si Si O O O Si O O O O Si O O O O Si O O O O Si Si O O Si Si O O Si O O O O O Si Si Si Si O O O Si O O O Si O O Hf O O Hf Hf Hf O O O Hf O O O O Hf O O O Hf O O Hf O O O O Hf O Hf O O Hf O O O O O O Hf Hf Hf O Hf Hf O O O Hf Hf O Hf O O O Hf O Hf O O O O O O O O Hf Hf O O Hf Ca La La O O Ca O O O", "tags": "010001100100101110101101100111011110100001101111011100001100000110101010222211121121122122122121222111221222211122111111122211121211212121222211111111111", "positions_angstrom": [[2.609, 7.785, 8.347], [3.666, 2.472, 11.845], [5.663, 5.964, 8.564], [4.306, 8.141, 6.398], [8.296, 1.01, 6.235], [8.792, 8.575, 11.604], [8.862, 0.312, 15.047], [8.242, 5.737, 7.558], [5.286, 4.387, 8.497], [1.924, 4.749, 13.876], [10.488, 8.053, 6.512], [6.395, 3.799, 7.488], [4.658, 1.249, 16.816], [2.153, 3.563, 5.778], [5.214, 3.694, 9.942], [1.221, 9.756, 9.599], [2.647, 1.875, 12.98], [8.825, 5.439, 6.072], [1.282, 8.188, 9.167], [3.838, 4.085, 7.835], [5.214, 1.033, 10.445], [4.255, 7.897, 17.536], [0.274, 1.742, 6.068], [1.789, 3.179, 13.429], [5.681, 9.138, 13.443], [6.728, 1.001, 6.565], [0.624, 3.317, 6.313], [4.421, 8.602, 14.322], [7.808, 6.877, 9.811], [9.645, 0.374, 10.773], [6.477, 1.127, 8.193], [5.9, 0.137, 9.308], [1.706, 0.669, 12.606], [7.193, 9.834, 9.909], [6.234, 2.876, 12.154], [6.797, 8.0, 7.582], [0.323, 3.425, 9.457], [1.538, 8.068, 5.994], [9.853, 0.628, 8.263], [2.889, 5.972, 6.323], [6.051, 10.086, 6.141], [0.794, 5.874, 11.19], [1.084, 1.958, 9.741], [4.785, 4.361, 5.418], [4.322, 9.715, 15.598], [1.124, 4.675, 10.188], [3.558, 0.681, 15.708], [0.261, 0.585, 9.593], [9.567, 6.902, 5.774], [9.376, 3.316, 10.08], [8.265, 10.078, 11.096], [8.363, 6.976, 11.299], [9.976, 4.324, 5.743], [4.895, 9.647, 8.463], [7.15, 6.618, 8.376], [6.222, 2.207, 5.581], [1.634, 5.713, 12.555], [1.221, 7.353, 10.568], [7.487, 4.775, 5.309], [0.604, 3.731, 7.867], [3.409, 4.463, 6.301], [5.507, 8.925, 7.144], [6.265, 3.812, 5.867], [5.089, 2.544, 11.078], [0.145, 5.173, 18.752], [0.049, 7.833, 8.164], [3.337, 5.076, 14.558], [2.859, 7.511, 6.763], [9.706, 6.1, 11.51], [9.984, 9.557, 6.163], [7.608, 0.327, 12.32], [9.77, 0.587, 6.656], [8.863, 4.133, 20.426], [1.87, 9.384, 20.433], [7.113, 10.798, 20.911], [3.613, 1.738, 22.44], [8.321, 4.267, 13.658], [2.693, 8.1, 18.833], [2.031, 4.366, 18.314], [5.365, 2.885, 22.014], [3.338, 5.965, 18.838], [7.459, 5.603, 18.722], [3.619, 9.429, 22.391], [0.63, 1.242, 17.338], [0.553, 7.678, 14.827], [1.866, 6.662, 20.623], [7.116, 6.989, 22.435], [3.823, 4.048, 17.225], [7.115, 5.548, 20.91], [1.866, 4.134, 20.429], [7.254, 6.833, 12.436], [5.368, 4.131, 20.427], [3.614, 10.797, 20.915], [7.574, 7.234, 15.039], [8.865, 9.382, 20.429], [8.803, 4.129, 18.335], [0.116, 6.988, 22.438], [5.364, 1.411, 20.626], [7.115, 1.739, 22.436], [9.959, 2.879, 17.006], [9.468, 3.771, 15.136], [9.413, 9.657, 14.04], [8.864, 2.886, 22.011], [3.616, 4.18, 22.385], [9.226, 1.8, 14.507], [1.867, 8.133, 22.015], [1.866, 1.412, 20.625], [0.114, 1.74, 22.438], [3.617, 6.987, 22.436], [2.006, 0.574, 16.043], [6.836, 8.499, 17.622], [5.903, 5.314, 16.412], [0.115, 10.799, 20.914], [3.616, 5.548, 20.909], [8.689, 9.549, 18.248], [1.265, 8.139, 17.645], [5.608, 3.183, 16.879], [3.916, 6.031, 16.491], [9.416, 10.593, 16.564], [10.435, 10.637, 18.824], [7.279, 2.975, 17.856], [5.366, 8.134, 22.011], [1.865, 2.885, 22.013], [0.114, 9.43, 22.389], [7.395, 6.71, 17.009], [3.557, 10.05, 18.779], [7.302, 10.362, 15.083], [8.865, 1.409, 20.623], [0.249, 6.817, 16.456], [5.364, 9.382, 20.426], [7.588, 8.644, 13.738], [7.034, 10.65, 18.727], [5.366, 6.66, 20.621], [0.56, 4.855, 14.783], [7.113, 9.431, 22.386], [1.854, 2.43, 18.191], [7.115, 4.182, 22.387], [4.756, 7.172, 14.958], [0.112, 4.181, 22.384], [0.115, 5.549, 20.911], [8.866, 8.134, 22.014], [8.866, 6.661, 20.624], [9.176, 7.739, 17.472], [5.283, 9.786, 17.858], [8.55, 2.621, 12.018], [6.168, 5.085, 13.884], [1.005, 8.97, 12.987], [3.692, 1.432, 14.245], [1.91, 5.706, 16.748], [5.992, 1.136, 13.74], [3.106, 8.674, 13.465], [8.945, 5.256, 16.492], [6.092, 3.024, 15.029]]}, "run_times": ["melt and quench of 2 cells with the learned potential PET-MAD, 64 runs (153 atoms): 2,078 to 5,791 s each on 4 vCPUs (AMD EPYC, Intel Xeon).", "r²SCAN relaxation, 127 runs (153 atoms): 92 to 796 s each on 16 vCPUs (AMD EPYC, Intel Xeon).", "HSE06 single point, 4 runs (153 atoms): 467 to 1,190 s each on 16 vCPUs (AMD EPYC, Intel Xeon)."]}